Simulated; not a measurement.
{"film": "amorphous In–Ga–Zn oxide (In:Ga:Zn = 1:1:2)", "defect": "one added H", "method": "Plane-wave PAW DFT in VASP 6.6.1, with the potentials In_d, Ga_d_GW, Zn, O and H, at 450 eV, in a periodic amorphous cell of about 72 metal atoms, made self-consistent at the one k-point (¼, ¼, ¼). Each run begins with a rough one in PBEsol, which in a charged cell gives a BRMIX warning, as it starts from neutral atoms. Every run is a single point at a structure that r²SCAN relaxed in our DFT code, in a cell that a learned potential had quenched. A defect's structure is a minimum from a search about one site. It needn't be the lowest there, nor its charge the stable one. The cell has one defect for about 100 O, and a uniform background cancels any charge. Its O are matched to the perfect film's by the least movement, which also names any vacant site, and a distance from the defect is from the nearest of that site and its H. r²SCAN and LAK are meta-GGAs, and HSE06 is a screened hybrid. A shift is a core electron's binding energy, as XPS sees it, less its element's mean in the perfect cell. An initial-state shift has no hole, and is that of the depth of r²SCAN's 1s level, for the metals too. A shift with the hole comes from the cost in total energy of taking an electron from one atom's O 1s, In 3d, Ga 2p or Zn 2p shell and out of the cell, while the valence electrons relax, without spin, and the atoms and the other core electrons are held. That cost less the 1s level's depth is set against its mean over eight O, or two atoms of that metal, drawn at random from the perfect cell, and the difference is added to the initial-state shift. A defect's cell is aligned with the perfect one on the levels of the half of the atoms that lie furthest from the defect. The atoms described are any hydroxyl's O, the nearest metal to any H on metal and, where electrons are trapped, the nearby metal or pair of metals whose spheres gain most s electrons in r²SCAN. Beside an H, those must also match the metals that hold the electrons in our DFT code. If that leaves no O or no metal, the most changed one is added, which is that within 4 Å whose 1s level the defect moves most, up or down. In, Ga and Zn count as bonded to O within 2.65, 2.35 and 2.5 Å, and to H within 2.45, 2.2 and 2.25, and H to O within 1.3.", "film's_making": "The film is modelled by 8 cubic, periodic and stoichiometric cells of 162 atoms, with no surface and no hydrogen of their own. A learned potential cooled each from a melt, at 30 K/ps from 1,900 to 700 K, at no pressure. Most compositions were cooled more slowly, but those like this one then tend to crystallise. r²SCAN relaxed the cells to zero pressure, though a cube keeps a shear stress of about 1 GPa, and aged them: it put a vacancy (neutral, and +2) or a proton at each O, or a hydride beside each metal atom, relaxed, undid that and relaxed again, and kept any form that was over 0.04 eV lower with no O–O or metal–metal bond. A wider search can still find lower ones. A sputtered or ALD film isn't made so, and its structure may differ.", "known_errors": "An initial-state shift can have the wrong sign beside a defect: in our first 450 or so defects, r²SCAN's hole added 0.4 to 1.0 eV at a hydroxyl, and took 0.3 to 1.0 eV from a metal with trapped electrons, 0.2 ± 0.1 from a hydride's metal and 0.1 ± 0.2 from an O beside a vacancy. Beside a charged defect that was alone, with no free carriers, the shifts would be roughly 0.2 eV higher for each positive charge and lower for each negative one, which can be 100% of them, and that isn't added. The few drawn atoms leave the zero of the shifts with a hole unsure by about 0.04 eV, or 8% of a shift of 0.5 eV. In five defects' cells, a cutoff of 600 eV or four k-points moved r²SCAN's shifts by at most 0.01 eV, or 2% of their mean size. Between gases, such shifts were within about 5% of those of PySCF with all electrons, though each metal had only two or three gases. No larger cell was tried, and no second code has repeated a film.", "lab_check": "Against hydroxyls' measured O 1s shifts in eight crystalline hydroxides and oxyhydroxides, r²SCAN's were 14% (0.16 eV) off on average, mostly too small, which passes our bar of 25%. LAK's and HSE06's were 12% off. In amorphous InGaZnO₄, ZnGa₂O₄ and ZnAl₂O₄, seven separations of O 1s from a metal's line, less the same in that metal's own oxide, were 92% (0.23 eV) off in r²SCAN, which misses that bar, though the sources themselves scatter by 0.1 to 0.3 eV. The shifts of metal–metal bonds in GaSe and InSe had the right sign and were 33% too small, but are too few for a test. No shift at a vacancy or a hydride was checked.", "series": "XPS shifts: added H atoms in amorphous In–Ga–Zn oxide (In:Ga:Zn = 1:1:2)", "cell": {"name": "cell 8, site 133", "atoms_with_no_defect": "In18 Ga18 Zn36 O90", "side_Å": 12.73, "film's_density_g/cm³": 5.67}, "charge": "+1", "hydrogen_is": "a hydroxyl", "atoms_within_4_Å_of_the_defect_or_described_below,_by_their_numbers_in_this_cell,_xyz_in_Å": "H 162: 0.00 0.00 0.00; O 82: 0.98 -0.21 -0.06; O 102: -1.52 0.59 0.19; Zn 43: 1.56 -0.16 -1.87; Zn 59: 2.06 1.07 1.14; Zn 47: -1.09 2.49 0.73; Ga 25: -2.49 -0.57 1.29; In 4: 1.86 -2.13 0.89; O 106: -1.14 -1.94 -1.95; Zn 65: -2.46 1.18 -1.40; O 80: 0.36 1.01 -3.05; O 107: 0.93 2.45 1.94; O 150: 2.26 -0.56 2.30; O 120: -1.59 -0.80 2.82; Zn 44: -1.07 -0.58 -3.37; O 133: -1.65 2.97 -1.32; O 75: 0.36 -3.11 1.96; O 104: -2.97 -2.17 0.52; Zn 61: 0.41 -3.13 -2.16; O 98: 3.60 -1.39 -0.24; O 136: 1.74 -1.78 -2.99; Ga 35: -2.78 -2.52 -1.32; O 151: 1.77 -3.48 -0.82", "about_this_form": ["The film doesn't go back once this defect is undone, so its changes include a lasting rearrangement."], "atoms": [{"line": "O 1s of atom 82", "is": "a hydroxyl's O", "neighbours_(and_how_many_O_each_metal_has)": "Zn at 1.90 Å (4 O), Zn at 2.06 Å (4 O), In at 2.32 Å (6 O); H at 1.008 Å", "from_the_defect_Å": 1.01, "in_the_perfect_film": "Zn at 1.82 Å (4 O), Zn at 1.91 Å (4 O), In at 2.14 Å (6 O)", "moved_from_there_Å": 0.43, "initial-state_shift_in_r²SCAN_eV": 0.85, "of_which_the_change_from_the_perfect_film_eV": 1.75, "shift_with_the_hole_eV": {"r²SCAN": 1.5, "LAK": 1.59, "HSE06": 1.51}}, {"line": "Zn 2p of atom 43", "is": "the most changed metal within 4 Å", "neighbours": "O at 1.90, 1.99, 2.04 and 2.04 Å; nearest metal Ga at 2.62 Å", "from_the_defect_Å": 2.44, "in_the_perfect_film": "O at 1.82, 1.99, 2.06 and 2.08 Å; nearest metal Zn at 2.66 Å", "moved_from_there_Å": 1.85, "initial-state_shift_in_r²SCAN_eV": 0.43, "of_which_the_change_from_the_perfect_film_eV": 0.5, "shift_with_the_hole_eV": {"r²SCAN": 0.37, "LAK": 0.35, "HSE06": 0.37}}], "other_atoms_within_4_Å": {"columns": "the atom (and its neighbours), its distance from the defect in Å, its initial-state shift in r²SCAN, and the change in that from the perfect film, in eV", "rows": ["O 102 (GaZn2, was GaZn3) 1.65 0.04 -0.41", "Zn 59 (4 O) 2.59 0.07 0.42", "Zn 47 (5 O) 2.81 0.27 -0.14", "Ga 25 (4 O) 2.86 -0.22 -0.03", "In 4 (6 O) 2.97 -0.11 0.46", "O 106 (GaZn2, was GaZn3) 2.98 -0.18 -0.72", "Zn 65 (4 O) 3.07 -0.27 -0.39", "O 80 (InGaZn2) 3.23 0.35 -0.12", "O 107 (InGaZn2) 3.26 0.11 0.03", "O 150 (InZn3) 3.27 0.19 0.33", "O 120 (GaZn2) 3.33 -0.35 -0.05", "Zn 44 (4 O) 3.58 0.08 -0.43", "O 133 (In2Zn2) 3.64 -0.26 -0.27", "O 75 (InGaZn) 3.69 -0.21 0.12", "O 104 (Ga2Zn) 3.72 -0.09 0.00", "Zn 61 (4 O) 3.82 -0.04 0.07", "O 98 (In2Zn2) 3.87 -0.30 0.35", "O 136 (In2Zn2, was In2Zn) 3.90 0.26 0.86", "Ga 35 (4 O) 3.98 -0.27 -0.21", "O 151 (In3Zn) 3.98 -0.15 0.19"]}, "initial-state_shifts_in_r²SCAN_of_the_cell's_89_O_other_than_a_hydroxyl's": {"mean_change_from_the_perfect_film_of_the_12_within_4_Å_eV": 0.03, "greatest_eV": {"here": 0.88, "at_the_same_sites_in_the_perfect_film": 0.78}, "number_over_+0.8_eV": {"here": 2, "at_the_same_sites_in_the_perfect_film": 0}}, "rough_addition_to_the_shifts_beside_the_defect_if_it_were_alone,_with_no_background_or_free_carriers,_as_a_point_charge_in_the_film's_calculated_static_permittivity_eV": 0.23, "mean_seconds_for_one_hole_on_16_vCPUs,_with_the_last_two_starting_from_r²SCAN's_orbitals": {"the start in PBEsol": 284, "r²SCAN": 505, "LAK": 508, "HSE06": 2965}, "run_times": ["r²SCAN ground state, with core levels and field gradients, in VASP, 2 runs (162 to 163 atoms): 522 to 724 s each on 16 vCPUs (AMD EPYC).", "single points with a core hole in r²SCAN, then LAK, then HSE06, in VASP, 2 runs (163 atoms): 4,021 to 4,505 s each on 16 vCPUs (AMD EPYC).", "LAK ground state, with core levels and field gradients, in VASP (163 atoms): 1,007 s on 16 vCPUs (AMD EPYC).", "HSE06 ground state, with core levels and field gradients, in VASP (163 atoms): 2,801 s on 16 vCPUs (AMD EPYC)."]}